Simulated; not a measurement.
{"formula": "Ag5Al4", "space_group": "P-1", "property": "relaxed structure and formation energy", "method": {"name": "r²SCAN", "program": "dft", "known_error": "On alloys and other crystals with few anions or none in our tests, it missed measured formation enthalpies by 0.05 eV per atom and volumes by 1.5% on average. Its competing phases and elements may have used one too. Put on one zero, their energies agreed within 0.13 meV per atom in nine of ten, but about one magnetic run in fifty ended in another state."}, "notes": ["A learned potential took the relaxation's first steps, and DFT finished it. No distortion of lower symmetry was looked for, except any that an order of spins or orbitals brings, so the crystal may be unstable against one.", "The hull is built from a list of measured and predicted phases of these elements, in the same method. Most of those were relaxed by a learned potential and then loosely by DFT, which in a few left the potential's cell as it was.", "In our tests the cohesive energies of 22 transition metals missed by 0.4 eV per atom on average, and a compound carries its elements' errors in proportion.", "The states at the Fermi level are averaged over about 0.1 eV.", "A label such as Ag1 counts that element's sites, in the structure's order.", "The formation energy is relative to fcc Ag and fcc Al.", "Our list of phases has no other structure of this formula, so none was compared."], "values": {"formation_energy_eV_per_atom": -0.027, "energy_above_hull_meV_per_atom": 21, "cohesive_energy_eV_per_atom": 3.22, "band_gap_eV": 0.0, "states_at_fermi_level_per_eV_per_atom": 0.19, "unenhanced_sommerfeld_coefficient_mJ_per_K2_per_mol_of_atoms": 0.45, "density_g_per_cm3": 7.28, "volume_Å3_per_atom": 16.41, "magnetic_order": "none", "dimensions_of_bonding": 3, "is_polar": false, "nearest_neighbours_Å": {"Ag–Al": 2.72}, "neighbours": {"Ag1": "4 Al (2 at 2.77 and 2 at 2.78 Å) and 8 Ag (2 at 2.86, 2 at 2.88 and 4 at 2.92 Å) [cuboctahedron]", "Ag2": "8 Al at 2.72 to 2.97 Å and 4 Ag at 2.78 to 2.92 Å [anticuboctahedron]", "Ag3": "4 Al (1 at 2.76 and 3 at 2.77 Å) and 8 Ag at 2.86 to 2.98 Å [cuboctahedron]", "Al1": "7 Ag at 2.73 to 2.96 Å and 5 Al at 2.82 to 2.93 Å [anticuboctahedron]", "Al2": "7 Ag at 2.72 to 2.97 Å and 5 Al at 2.82 to 2.93 Å [anticuboctahedron]"}, "lowest_mixture_of_other_formulas": [{"formula": "AgAl", "space_group": "Pmmn", "share_of_atoms": 0.778, "formation_energy_eV_per_atom": -0.043, "structure_is_from": "Alexandria"}, {"formula": "Ag3Al", "space_group": "R3", "share_of_atoms": 0.222, "formation_energy_eV_per_atom": -0.064, "structure_is_from": "the Materials Project"}], "energy_above_that_mixture_meV_per_atom": 21}, "structure": {"cell": {"a": 5.041, "b": 5.027, "c": 6.948, "alpha": 96.58, "beta": 97.61, "gamma": 120.01}, "sites": [["Ag", "1a", 0, 0, 0], ["Ag", "2i", 0.1323, 0.4503, 0.3466], ["Ag", "2i", 0.3407, 0.6705, 0.9985], ["Al", "2i", 0.2167, 0.2205, 0.6716], ["Al", "2i", 0.4461, 0.1058, 0.3284]], "relaxed_in": "r²SCAN", "before_relaxation": {"source": "a calculated one from the Alexandria database", "space_group": "P-1", "cell": {"a": 5.05, "b": 5.093, "c": 7.048, "alpha": 96.83, "beta": 97.64, "gamma": 119.72}, "sites": [["Ag", "1a", 0, 0, 0], ["Ag", "2i", 0.1375, 0.4516, 0.3479], ["Ag", "2i", 0.3404, 0.6708, 0.9997], ["Al", "2i", 0.2125, 0.2232, 0.6724], ["Al", "2i", 0.4528, 0.1077, 0.3269]]}}, "notes_on_the_results": {"notes": ["The relaxed crystal is itself among the listed phases, one from Alexandria.", "No lower state came from starting with parallel spins."]}, "run_times": {"relaxation_and_ground_state": ["The learned potential PET-MAD, first guess at the structure, which DFT may not use (9 atoms): 16 s on 4 vCPUs (AMD EPYC).", "r²SCAN single point (9 atoms, 75 k-points, spin-polarised): 15 s on 4 vCPUs (AMD EPYC).", "r²SCAN single point, 4 runs (9 atoms): from 5 s (245 k-points, light settings) to 11 s (600 k-points) on 16 vCPUs (AMD EPYC), summing to 34 s.", "r²SCAN relaxation, 2 runs (9 atoms, 5 steps): 14 s (320 k-points) and 21 s (600 k-points) on 16 vCPUs (AMD EPYC).", "r²SCAN single point with band energies (9 atoms, 320 k-points, bands at 725 k-points): 18 s on 16 vCPUs (AMD EPYC).", "Together these used 25 vCPU-minutes."]}}